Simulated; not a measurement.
{"formula": "LaHfTaN3", "space_group": "P2_1/m", "property": "orbital make-up of the electronic states", "method": {"name": "r²SCAN, with Löwdin's projections of the states", "program": "our DFT code", "known_error": "In our tests on 61 crystals, our DFT code and VASP agreed within 0.05 eV on a centre and 1 point on a share nine times in ten, but another choice of orbitals often changes a share by 10 to 60% of itself, and typically moves a centre by 0.1 eV, or by 0.3 for an early metal's d and 0.7 for a metal's p."}, "notes": ["Our DFT code projects the states on free atoms' orbitals, made orthogonal by Löwdin's method, and our own script averages over energy, so counts and shares are approximate.", "A shell's centre is the mean energy of the middle 80% of its filled states, over all its element's atoms, and its marks are the means around their 10% and 90% points. Its count includes its share of the bonds, so a formally empty shell has one too.", "What a shell has below the lowest energy that is counted, as in the 2s bands of N, O and F, is left out, so its count can be short.", "Energies are from the Fermi level, and states are counted down to −12 eV. A shell may have gaps between its marks, so its centre is a mean and needn't be a level. Weight in a distant band can pull a mark far out, and the centre too.", "Densities of states are of both spins, and are converged to about 5%, except beside narrow peaks and in dips. Those at the Fermi level are averaged over about 0.1 eV, so beside a steep edge they take in its tail.", "The rest of the states lies in shells that aren't named, such as most elements' outer s, or in no orbital, as between the atoms. Most metals' empty p shells aren't projected on, so their neighbours' counts and shares take in part of that weight.", "The d shell of La is wide enough to take in part of the neighbours' states, so its weight in the filled states and at the Fermi level can be too high.", "The f shell of La is empty in the free atom, so its count is mixed in from other states, and its weight in the filled states and at the Fermi level depends much on the projection.", "These states are calculated without spin–orbit coupling, which would split Hf 5d and Ta 5d."], "structure": {"cell": {"a": 5.768, "b": 3.3, "c": 8.555, "beta": 103.67}, "sites": [["La", "2e", 0.145, 0.25, 0.1907], ["Hf", "2e", 0.732, 0.25, 0.451], ["Ta", "2e", 0.3784, 0.25, 0.8601], ["N", "2e", 0.0675, 0.25, 0.6518], ["N", "2e", 0.5317, 0.25, 0.6478], ["N", "2e", 0.7332, 0.25, 0.0143]], "relaxed_in": "r²SCAN", "starting_structure": "a calculated one from the Alexandria database"}, "values": {"filled_shells": {"La 5d": {"electrons_per_atom": 1.7, "centre_eV": -3.56, "lower_mark_eV": -6.1, "upper_mark_eV": -0.6}, "La 4f": {"electrons_per_atom": 0.3, "centre_eV": -2.57, "lower_mark_eV": -5.5, "upper_mark_eV": -0.3}, "Hf 5d": {"electrons_per_atom": 2.2, "centre_eV": -3.81, "lower_mark_eV": -6.0, "upper_mark_eV": -0.7}, "Ta 5d": {"electrons_per_atom": 3.2, "centre_eV": -3.49, "lower_mark_eV": -6.1, "upper_mark_eV": -0.4}, "N 2p": {"electrons_per_atom": 4.0, "centre_eV": -4.43, "lower_mark_eV": -6.1, "upper_mark_eV": -2.6}}, "states_at_the_fermi_level_per_eV_per_atom": 0.28, "mean_states_per_eV_per_atom_in_ranges_from_the_fermi_level": {"−1.5 to 0 eV": 0.32, "−0.3 to 0 eV": 0.3, "0 to 0.3 eV": 0.29, "0 to 1.5 eV": 0.26}, "shares_at_the_fermi_level_percent": {"Ta 5d": 41, "N 2p": 19, "Hf 5d": 18, "La 5d": 12, "La 4f": 5, "the rest": 5}, "states_at_the_fermi_level_per_eV_per_atom_of_its_element": {"La 5d": 0.2, "La 4f": 0.086, "Hf 5d": 0.3, "Ta 5d": 0.69, "N 2p": 0.11}}, "ground_state": {"method": "r²SCAN", "program": "our DFT code", "energy_above_hull_meV_per_atom": 63, "magnetic_order": "none"}, "notes_on_the_results": {"notes": ["Within 1.5 eV of the Fermi level the density of states, per eV and atom and averaged over about 0.1 eV, is highest (0.42) at −0.45 eV. It stays above half of that from −1.48 to +0.62 eV. Within 1.5 eV of the Fermi level it is lowest (0.20) at +0.70 eV."]}, "run_times": {"this_property": ["Our DFT code, r²SCAN single point with density of states (12 atoms, 385 k-points, 1,920-point k-mesh for the density of states): 40 s on 16 vCPUs (AMD EPYC)."]}}